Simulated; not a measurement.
{"film": "amorphous In–Zn oxide (In:Zn = 1:2)", "defect": "one added H", "method": "Plane-wave PAW DFT in VASP 6.6.1, with the potentials In_d, Ga_d_GW, Zn, O and H, at 450 eV, in a periodic amorphous cell of about 72 metal atoms, made self-consistent at the one k-point (¼, ¼, ¼). Each run begins with a rough one in PBEsol, which in a charged cell gives a BRMIX warning, as it starts from neutral atoms. Every run is a single point at a structure that r²SCAN relaxed in our DFT code, in a cell that a learned potential had quenched. A defect's structure is a minimum from a search about one site. It needn't be the lowest there, nor its charge the stable one. The cell has one defect for about 100 O, and a uniform background cancels any charge. Its O are matched to the perfect film's by the least movement, which also names any vacant site, and a distance from the defect is from the nearest of that site and its H. r²SCAN and LAK are meta-GGAs, and HSE06 is a screened hybrid. A shift is a core electron's binding energy, as XPS sees it, less its element's mean in the perfect cell. An initial-state shift has no hole, and is that of the depth of r²SCAN's 1s level, for the metals too. A shift with the hole comes from the cost in total energy of taking an electron from one atom's O 1s, In 3d, Ga 2p or Zn 2p shell and out of the cell, while the valence electrons relax, without spin, and the atoms and the other core electrons are held. That cost less the 1s level's depth is set against its mean over eight O, or two atoms of that metal, drawn at random from the perfect cell, and the difference is added to the initial-state shift. A defect's cell is aligned with the perfect one on the levels of the half of the atoms that lie furthest from the defect. The atoms described are any hydroxyl's O, the nearest metal to any H on metal and, where electrons are trapped, the nearby metal or pair of metals whose spheres gain most s electrons in r²SCAN. Beside an H, those must also match the metals that hold the electrons in our DFT code. If that leaves no O or no metal, the most changed one is added, which is that within 4 Å whose 1s level the defect moves most, up or down. In, Ga and Zn count as bonded to O within 2.65, 2.35 and 2.5 Å, and to H within 2.45, 2.2 and 2.25, and H to O within 1.3.", "film's_making": "The film is modelled by 7 cubic, periodic and stoichiometric cells of 156 atoms, with no surface and no hydrogen of their own. A learned potential cooled each from a melt, at 10 K/ps from 1,900 to 700 K, at no pressure. 1 more of this film's cells was dropped for beginning to crystallise. r²SCAN relaxed the cells to zero pressure, though a cube keeps a shear stress of about 1 GPa, and aged them: it put a vacancy (neutral, and +2) or a proton at each O, or a hydride beside each metal atom, relaxed, undid that and relaxed again, and kept any form that was over 0.04 eV lower with no O–O or metal–metal bond. A wider search can still find lower ones. A sputtered or ALD film isn't made so, and its structure may differ.", "known_errors": "An initial-state shift can have the wrong sign beside a defect: in our first 450 or so defects, r²SCAN's hole added 0.4 to 1.0 eV at a hydroxyl, and took 0.3 to 1.0 eV from a metal with trapped electrons, 0.2 ± 0.1 from a hydride's metal and 0.1 ± 0.2 from an O beside a vacancy. Beside a charged defect that was alone, with no free carriers, the shifts would be roughly 0.2 eV higher for each positive charge and lower for each negative one, which can be 100% of them, and that isn't added. The few drawn atoms leave the zero of the shifts with a hole unsure by about 0.04 eV, or 8% of a shift of 0.5 eV. In five defects' cells, a cutoff of 600 eV or four k-points moved r²SCAN's shifts by at most 0.01 eV, or 2% of their mean size. Between gases, such shifts were within about 5% of those of PySCF with all electrons, though each metal had only two or three gases. No larger cell was tried, and no second code has repeated a film.", "lab_check": "Against hydroxyls' measured O 1s shifts in eight crystalline hydroxides and oxyhydroxides, r²SCAN's were 14% (0.16 eV) off on average, mostly too small, which passes our bar of 25%. LAK's and HSE06's were 12% off. In amorphous InGaZnO₄, ZnGa₂O₄ and ZnAl₂O₄, seven separations of O 1s from a metal's line, less the same in that metal's own oxide, were 92% (0.23 eV) off in r²SCAN, which misses that bar, though the sources themselves scatter by 0.1 to 0.3 eV. The shifts of metal–metal bonds in GaSe and InSe had the right sign and were 33% too small, but are too few for a test. No shift at a vacancy or a hydride was checked.", "series": "XPS shifts: added H atoms in amorphous In–Zn oxide (In:Zn = 1:2)", "cell": {"name": "cell 2, site 115", "atoms_with_no_defect": "In24 Zn48 O84", "side_Å": 12.53, "film's_density_g/cm³": 6.17}, "charge": "+1", "hydrogen_is": "a hydroxyl", "atoms_within_4_Å_of_the_defect_or_described_below,_by_their_numbers_in_this_cell,_xyz_in_Å": "H 156: 0.00 0.00 0.00; O 148: 0.14 0.85 0.55; O 125: -0.02 -1.25 -0.88; Zn 32: 1.31 -1.86 0.44; Zn 62: -1.87 -1.37 -0.39; In 4: 1.80 1.42 -0.72; Zn 67: -1.55 1.88 0.25; O 81: 2.69 -0.39 0.16; O 112: -2.71 0.33 0.00; In 17: -0.18 0.44 2.73; O 115: 0.63 -1.53 2.31; Zn 41: 0.54 -1.27 -2.70; O 85: 2.03 0.09 -2.41; O 155: 0.54 2.50 -2.07; O 114: -1.89 1.74 2.29; Zn 59: -0.48 1.27 -3.18; O 147: -1.60 -3.05 0.76; O 124: 1.95 1.07 3.11; O 152: 2.25 3.08 0.48; O 153: -1.00 -0.59 -3.78; O 88: -1.28 3.76 0.10", "atoms": [{"line": "O 1s of atom 148", "is": "a hydroxyl's O", "neighbours_(and_how_many_O_each_metal_has)": "Zn at 2.00 Å (4 O), In at 2.17 Å (6 O), In at 2.24 Å (6 O); H at 1.020 Å", "from_the_defect_Å": 1.02, "in_the_perfect_film": "Zn at 1.94 Å (4 O), In at 2.06 Å (5 O), In at 2.10 Å (6 O)", "moved_from_there_Å": 0.23, "initial-state_shift_in_r²SCAN_eV": 0.63, "of_which_the_change_from_the_perfect_film_eV": 1.22, "shift_with_the_hole_eV": {"r²SCAN": 1.23, "LAK": 1.35, "HSE06": 1.22}}, {"line": "In 3d of atom 17", "is": "the most changed metal within 4 Å", "neighbours": "O at 2.14, 2.17, 2.19, 2.24, 2.25 and 2.36 Å; nearest metal In at 3.13 Å", "from_the_defect_Å": 2.77, "in_the_perfect_film": "O at 2.10, 2.14, 2.19, 2.25, 2.27 and 2.40 Å; nearest metal Zn at 3.09 Å", "moved_from_there_Å": 0.02, "initial-state_shift_in_r²SCAN_eV": 0.33, "of_which_the_change_from_the_perfect_film_eV": 0.3, "shift_with_the_hole_eV": {"r²SCAN": 0.33, "LAK": 0.37, "HSE06": 0.32}}], "other_atoms_within_4_Å": {"columns": "the atom (and its neighbours), its distance from the defect in Å, its initial-state shift in r²SCAN, and the change in that from the perfect film, in eV", "rows": ["O 125 (Zn3) 1.53 -0.25 0.34", "Zn 32 (4 O) 2.32 -0.05 0.25", "Zn 62 (4 O) 2.35 -0.14 0.03", "In 4 (6 O, was 5 O) 2.41 0.08 0.27", "Zn 67 (4 O) 2.45 0.11 0.26", "O 81 (In3Zn) 2.72 0.26 0.09", "O 112 (InZn3) 2.73 0.18 0.13", "O 115 (In3Zn) 2.84 0.11 0.17", "Zn 41 (4 O) 3.03 0.31 0.01", "O 85 (In3Zn) 3.15 0.22 0.23", "O 155 (InZn3) 3.29 -0.16 0.04", "O 114 (In3Zn2) 3.44 -0.16 0.16", "Zn 59 (4 O) 3.46 0.39 0.04", "O 147 (In2Zn2) 3.53 0.18 0.10", "O 124 (In3Zn) 3.82 0.41 0.12", "O 152 (In2Zn2) 3.84 0.24 0.01", "O 153 (InZn3) 3.96 0.42 0.09", "O 88 (In2Zn2) 3.97 -0.23 0.06"]}, "initial-state_shifts_in_r²SCAN_of_the_cell's_83_O_other_than_a_hydroxyl's": {"mean_change_from_the_perfect_film_of_the_12_within_4_Å_eV": 0.13, "greatest_eV": {"here": 0.73, "at_the_same_sites_in_the_perfect_film": 0.76}, "number_over_+0.8_eV": {"here": 0, "at_the_same_sites_in_the_perfect_film": 0}}, "rough_addition_to_the_shifts_beside_the_defect_if_it_were_alone,_with_no_background_or_free_carriers,_as_a_point_charge_in_the_film's_calculated_static_permittivity_eV": 0.19, "mean_seconds_for_one_hole_on_16_vCPUs,_with_the_last_two_starting_from_r²SCAN's_orbitals": {"the start in PBEsol": 204, "r²SCAN": 372, "LAK": 394, "HSE06": 2172}, "run_times": ["r²SCAN ground state, with core levels and field gradients, in VASP, 2 runs (156 to 157 atoms): 508 to 736 s each on 16 vCPUs (AMD EPYC).", "single points with a core hole in r²SCAN, then LAK, then HSE06, in VASP, 2 runs (157 atoms): 3,010 to 3,280 s each on 16 vCPUs (AMD EPYC).", "LAK ground state, with core levels and field gradients, in VASP (157 atoms): 461 s on 16 vCPUs (AMD EPYC).", "HSE06 ground state, with core levels and field gradients, in VASP (157 atoms): 2,307 s on 16 vCPUs (Intel Xeon)."]}